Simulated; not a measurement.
{"formula": "Mn5Ga6", "space_group": "C2/m", "property": "magnetic ground state among collinear orders", "method": {"name": "r²SCAN", "program": "dft", "known_error": "On metals of V to Ni other than oxides and halides in our tests, it told rightly whether a magnet has a net moment or is an antiferromagnet in 82 of 96, made strong magnets' net moments 14% too large on average, and gave moments to 13 of 22 that have no magnetic order. Its competing phases and elements may have used one too. Put on one zero, their energies agreed within 0.13 meV per atom in nine of ten, but about one magnetic run in fifty ended in another state."}, "notes": ["The moments are spins alone, and a site's is that within a sphere whose radius is about 0.4 of its atom's shortest bond.", "A label such as Mn1 counts that element's sites, in the structure's order.", "r²SCAN can give a metal moments that are too large, or that the real one lacks, and can choose the wrong order.", "r²SCAN's large moments on Mn made several metals' volumes over 5% too large in our tests."], "caution": "Some of these results are doubtful; see the notes after them.", "structure": {"cell": {"a": 13.212, "b": 5.565, "c": 4.523, "beta": 95.93}, "sites": [["Mn", "2a", 0, 0, 0], ["Mn", "4i", 0.1647, 0, 0.6654], ["Mn", "4i", 0.334, 0, 0.3278], ["Ga", "4h", 0, 0.2606, 0.5], ["Ga", "8j", 0.1645, 0.2548, 0.1649]], "relaxed_in": "r²SCAN", "starting_structure": "a calculated one from the Alexandria database"}, "values": {"magnetic_order": "antiferromagnetic", "kind_of_order_is_decided_in_this_method": true, "net_moment_μB_per_formula_unit": 0.0, "site_moments_μB": {"Mn1": [3.54, -3.54], "Mn3": [3.47, -3.47], "Mn2": [3.38, -3.38]}, "list_of_orders": [{"order": "parallel spins", "energy_meV_per_magnetic_atom": 0}, {"order": "the ground state's order (spins opposed in none of the Mn2–Mn3 pairs at 2.78 Å, half of the Mn1–Mn2 pairs at 3.17 Å, half of the Mn2–Mn3 pairs at 3.22 Å and all of the Mn1–Mn3 pairs at 4.51 Å)", "energy_meV_per_magnetic_atom": 11.6}, {"order": "spins opposed in none of the Mn2–Mn3 pairs at 2.78 Å, none of the Mn1–Mn2 pairs at 3.17 Å, all of the Mn2–Mn3 pairs at 3.22 Å and all of the Mn1–Mn3 pairs at 4.51 Å", "energy_meV_per_magnetic_atom": 12.6}, {"order": "spins opposed in all of the Mn2–Mn3 pairs at 2.78 Å, all of the Mn1–Mn2 pairs at 3.17 Å, all of the Mn2–Mn3 pairs at 3.22 Å and none of the Mn1–Mn3 pairs at 4.51 Å", "energy_meV_per_magnetic_atom": 115}]}, "ground_state": {"method": "r²SCAN", "program": "dft", "energy_above_hull_meV_per_atom": 40}, "notes_on_the_results": {"notes": ["By their coarse meshes of k-points, the list's energies can be several meV off.", "The crystal's relaxation began in space group Immm with 11 atoms in the primitive cell, and didn't keep that symmetry.", "Spins are parallel out to 2.84 Å, and opposed in all of the Mn1–Mn2 pairs at 3.53 Å and in all of the Mn2–Mn3 pairs at 3.55 Å.", "This is the lowest state found from 37 collinear starts. The list's distances and energies, per Mn, are from rougher runs with fewer k-points, on one structure from earlier in the search, far from the final one. With the two compared states relaxed and with the full k-points, this state lies 54 meV per Mn below parallel spins. The list leaves out further states, from +23 up.", "This order ends lower than in the list, after a relaxation that strains the crystal by up to 13.3%.", "A start with parallel spins that is relaxed from this order's structure ends 42 meV per Mn above it. So the larger difference holds a change of structure, and isn't only a coupling of the spins."]}}